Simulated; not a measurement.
{"formula": "TbVO4", "space_group": "I4_1/amd", "property": "the elastic constants, and the bulk, shear and Young's moduli, in a hybrid", "method": {"name": "small strains in a hybrid, starting from the crystal as relaxed in PBE0", "program": "dft", "run_in": "PBE0", "as_run": ["The DFT code strained the relaxed crystal in PBE0. Its stresses are corrected for a coarse k-mesh by runs of r²SCAN."], "in_general": "The crystal is strained slightly along each independent direction, in the hybrid that relaxed it and its own magnetic order. Each cell's atoms are relaxed on a coarse k-mesh, and r²SCAN's change of stress on a fine one corrects for that, except in a magnetic or correlated insulator, or where a strain nearly closes r²SCAN's gap. The moduli are Hill's means at 0 K. The DFT code relaxes the crystal and each strained cell's atoms, and gives the stresses. Our own scripts combine them and fit the constants.", "caveats": ["Our PAW files hold the 4f electrons of Tb in the core, as those of a trivalent ion, so its 4f moments and levels are left out unless a method treats that shell by name."]}, "notes": ["The DFT code strained the relaxed crystal in PBE0. Its stresses are corrected for a coarse k-mesh by runs of r²SCAN."], "caution": "Some of these results are doubtful; see the notes after them.", "values": {"bulk_modulus_in_GPa": 139, "shear_modulus_in_GPa": 53, "Young's_modulus_in_GPa": 142}, "structure": {"origin_choice": 2, "cell": {"a": 7.159, "c": 6.276}, "sites": [["Tb", "4a", 0, 0.75, 0.125], ["V", "4b", 0, 0.25, 0.375], ["O", "16h", 0, 0.0679, 0.2025]], "relaxed_in": "PBE0", "starting_structure": "a measured one from the Crystallography Open Database"}, "notes_on_the_results": {"notes": ["Elastic constants in GPa (atoms relaxed under strains of about 1%, x along a and y in the plane of a and b): C₁₁ = 250, C₁₂ = 45.7, C₁₃ = 88.2, C₃₃ = 331, C₄₄ = 49.7, C₆₆ = 17.7.", "A polycrystal, by Hill's mean: bulk modulus 139 GPa, shear modulus 53.4 GPa, Young's modulus 142 GPa, Poisson's ratio 0.33. The crystal is so anisotropic that the mean is only a rough guide, since Reuss's and Voigt's bounds put the shear modulus between 42.7 and 64.0 GPa.", "Held at PBE0's lattice and not its own, and with its atoms relaxed, r²SCAN gives a bulk modulus of 144 GPa and a shear modulus of 53.1 GPa."]}, "run_times": {"this_calculation": ["r²SCAN relaxation in a fixed cell for the elastic constants (12 atoms, 5×5×5 k-mesh, 4 steps): 19 s on 4 vCPUs (Intel Xeon).", "r²SCAN relaxation in a fixed cell for the elastic constants, 4 runs (12 atoms, 5×5×5 k-mesh): from 9 s (4 steps) to 28 s (5 steps) on 16 vCPUs, summing to 60 s.", "PBE0 relaxation in a fixed cell for the elastic constants, 4 runs (12 atoms, 3×3×3 k-mesh): from 37 s (3 steps) to 93 s (5 steps) on 16 vCPUs, summing to 4.3 min.", "r²SCAN single point for the elastic constants, 8 runs (12 atoms): from 9 s (3×3×3 k-mesh) to 22 s (5×5×5 k-mesh) on 4 vCPUs, summing to 2.0 min.", "Together these used 94 vCPU-minutes."]}}